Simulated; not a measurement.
{"step": "Nb(CH3)Cl2* → NbCl2* + CH3*", "face": "NbSi₂(10-12)", "about": "Part of a network of reactions for the thermal atomic layer deposition of NbSi2 on itself. The slab was cut from the crystal at rev-vdW-DF2's lattice (a = 4.810, c = 6.607 Å), and is 7.6 Å thick, with its lowest 52% of atoms held and Si outermost. In rev-vdW-DF2 it had the lowest surface energy, by only 1 to 3%, of 24 endings of 6 low-index faces that aren't polar, each in its smallest cell, at chemical potentials midway between those of the film's equilibria with its two neighbouring solids. In rev-vdW-DF2's tests of this slab with Cl, CO and an adatom, a finer k-mesh than the energies' moved an energy of adsorption by up to 0.006 eV (0.5%), a wider cell (where the site was the same) by 0.01 eV (1.0%), and more held layers by 0.03 eV (2.5%), where the percentages are of those energies' mean size.", "method": "Plane-wave PAW DFT in our DFT code. rev-vdW-DF2 made the structures and vibrations, from starts that learned potentials proposed, and r²SCAN+rVV10, optB88-vdW and RPBE are single points on those structures. optB88-vdW is close kin to rev-vdW-DF2, so their agreement shows little, and RPBE has no dispersion, so it binds large fragments too weakly. A star marks what is adsorbed. Each fragment is alone in its cell on a clean face, where a film that grows is crowded and rough. Energies are electronic, with no zero-point energy unless they say so. The slab is Nb27Si60, with its lowest 45 atoms held, in a cell of 1.53 nm² by 25 Å, with a dipole correction. Its k-mesh is 2×2 shifted for structures and 3×3 shifted for energies, which are extrapolated from a Gaussian smearing of 0.2 eV. Each energy had a search for lower electronic states. rev-vdW-DF2's also tested for a magnet, and the other methods have spin only where it found one. Wavenumbers are with the slab held still, so by the reduced mass the stretch of a bond to one of its atoms is too low, by up to about half where that atom is much the lighter. Reactants and products are each at their lowest found, and apart, from runs that aren't among those timed here. Atoms count as bonded within 1.22 times the sum of their covalent radii plus 0.1 Å, and hollows of different stacking aren't told apart.", "search": "The learned potential PET-MAD began 18 scans and 40 guesses with the bonds half made, and refined the lowest, which it also tried at 24 other places. Another learned potential climbed from 32 copies of the lowest tops. DFT tried 4 of the lowest paths, and a lower one may exist. Moves between sites and conformers are taken to be faster than the step. One calculator jumped between all these structures, which is the likely cause of any warning on its trajectory's energy.", "known_errors": ["Against 15 barriers of small molecules on Ru, Rh, Ir and NiAl, derived from measurements (three are those of functionals that match molecular beams, one of them RPBE), the mean absolute error was 0.41 eV (46% of the mean size) in rev-vdW-DF2, 0.50 (55%) in r²SCAN+rVV10, 0.35 (39%) in optB88-vdW and 0.16 (18%) in RPBE. On average rev-vdW-DF2 put the 7 from the gas 0.56 eV (77%) too low, the 5 splittings on the surface 0.29 eV (31%) too low and the 3 recombinations 0.28 eV (22%) too high. In rev-vdW-DF2, 29 differences between them of over 0.2 eV (0.87 on average) were 58% off, and 86% had the right sign. So rev-vdW-DF2 missed our pass mark (0.2 eV and 25%, with differences under 50% off and 85% right in sign). RPBE met it. Trends between faces are barely tested. No measured case had a halogen, a precursor or a large ligand, or was on Mo or a silicide.", "In all 26 whole reactions that were checked against tabulated enthalpies (of metal halides, carbonyls and RuO₄), all four methods put the way from the gaseous precursor to the film too far uphill, by a mean 1.6 to 1.9 eV a molecule (47% to 57% of the mean size). Their spread doesn't show this error, and how it's shared among the steps is unknown.", "A random 162 steps were searched again on PET-MAD alone, about three times as hard and from another seed. In rev-vdW-DF2 its top was over 0.1 eV lower (about 14% of a typical barrier) in 24, and that much higher in 11. Only 10 of the lower ones were converged saddles that lead to the products, and those were at most 0.5 eV lower.", "As a test of the program alone, VASP made r²SCAN+rVV10 single points on the same structures for 1099 steps of smaller fragments without spin. Its barriers differed from our DFT code's by a mean 0.004 eV (0.6% of their mean size), and by at most 0.03."], "outcome": "The top is a saddle that was converged on DFT's forces, with a negative curvature along its mode. DFT relaxations from its two sides gave the structures before and after it. Those could stop at 0.05 eV/Å, so either may be a shelf and no true minimum.", "top_above_the_reactants_eV": {"rev-vdW-DF2": 0.7, "r²SCAN+rVV10": 0.87, "optB88-vdW": 0.72, "RPBE": 0.56, "range": "0.31 eV, 44% of their mean size (0.17 eV without RPBE)"}, "reaction_energy_eV": {"rev-vdW-DF2": -0.48, "r²SCAN+rVV10": -0.35, "optB88-vdW": -0.44, "RPBE": -0.1, "range": "0.38 eV, 111% of their mean size (0.13 eV without RPBE)", "signs": "agree"}, "rates": {"about": "By transition-state theory, at kT/h over the highest in free energy of the top and the two sides, with no tunnelling, diffusion or count of equivalent paths. Where two fragments meet, a constant is per site, and is to be multiplied by both coverages. The adsorbate's atoms vibrate harmonically on a rigid slab, with imaginary modes and those under 50 cm⁻¹ raised to that, which understates the entropy of what is loosely bound.", "°C": [200, 300, 400], "forward": {"rev-vdW-DF2_zero_point_change_to_the_top_eV": -0.03, "rev-vdW-DF2_prefactor_over_the_top_at_300_°C_per_s": "1.5e+13", "log10_rate_constant_per_s": {"rev-vdW-DF2": [6.0, 7.3, 8.2], "r²SCAN+rVV10": [4.2, 5.8, 6.9], "optB88-vdW": [5.8, 7.1, 8.0], "RPBE": [7.5, 8.5, 9.2], "range": [3.3, 2.7, 2.3], "range_without_RPBE": [1.8, 1.5, 1.3]}}, "backward": {"rev-vdW-DF2_zero_point_change_to_the_top_eV": -0.04, "rev-vdW-DF2_prefactor_over_the_top_at_300_°C_per_s": "5.4e+13", "log10_rate_constant_per_s": {"rev-vdW-DF2": [1.6, 3.7, 5.3], "r²SCAN+rVV10": [1.1, 3.3, 4.9], "optB88-vdW": [1.8, 3.9, 5.4], "RPBE": [7.1, 8.3, 9.2], "range": [6.0, 5.0, 4.3], "range_without_RPBE": [0.7, 0.6, 0.5]}}}, "in_rev-vdW-DF2": {"apart": {"Nb(CH3)Cl2*": "Nb to 2 Nb and 4 Si; C to 1 Nb; H to 1 Nb; Cl to 1 Nb", "NbCl2*": "Nb to 3 Nb and 3 Si; Cl to 2 Nb; Cl to 1 Nb", "CH3*": "C to 1 Nb and 1 Si; H to 1 Nb"}, "along_the_path": {"before": {"eV_against_the_top_on_the_structures_mesh": -0.31, "parting_Nb1–C2_Å": 2.27, "bonded": "Nb to 2 Nb and 5 Si; C to 1 Nb; H to 1 Nb; Cl to 1 Si"}, "top": {"eV_against_the_top_on_the_structures_mesh": 0.0, "parting_Nb1–C2_Å": 3.29, "bonded": "Nb to 2 Nb and 5 Si; C to 1 Nb; Cl to 1 Si"}, "after": {"eV_against_the_top_on_the_structures_mesh": -1.0, "parting_Nb1–C2_Å": 4.31, "bonded": "Nb to 2 Nb and 5 Si; C to 1 Nb and 1 Si; H to 1 Nb; Cl to 1 Si"}}, "at_the_top": {"bonds_to_the_slab_Å": {"Nb1–Si(s)": [2.55, 2.63, 2.67, 2.77, 2.82], "Nb1–Nb(s)": [3.17, 3.2], "C2–Nb(s)": [2.38], "Cl7–Si(s)": [2.22]}, "own_bonds_Å": {"C2–H3": 1.1, "C2–H4": 1.11, "C2–H5": 1.1, "Nb1–Cl6": 2.34, "Nb1–Cl7": 2.79}, "bader_charge_e": -0.45, "bader_charges_e": {"Nb1": 1.19, "C2": -0.39, "H3": 0.01, "H4": -0.02, "H5": 0.0, "Cl6": -0.57, "Cl7": -0.68}, "work_function_eV": {"clean": 4.98, "with_it": 5.26}, "d_band_centre_of_the_bonded_atoms_when_clean_eV": 0.64, "largest_move_of_a_slab_atom_Å": 0.41, "wavenumbers_cm-1": "144i 53 62 92 110 116 156 167 181 245 263 342 360 567 629 1155 1369 1383 2847 2944 2998", "structure_Å": "Nb1 0.00 0.00 1.00; C2 -3.03 -1.12 1.67; H3 -3.14 -2.15 2.04; H4 -2.19 -0.69 2.25; H5 -3.91 -0.53 1.96; Cl6 0.24 0.78 3.20; Cl7 0.00 -2.53 2.18; Si(s) -0.19 0.07 -1.62; Nb(s) 0.61 2.62 -0.74; Nb(s) -2.55 -0.91 -0.65; Si(s) 1.64 -1.48 -0.67; Si(s) 2.34 0.83 0.00; Si(s) -0.63 -2.58 0.05; Si(s) -1.77 1.57 0.05"}}, "doubts": ["Some of these results are doubtful; see the notes after them."], "notes_on_the_results": {"doubts": ["Nb(CH3)Cl2* moves distant atoms of the slab by up to 0.93 Å, so its energy may include a change of the face itself.", "NbCl2* moves an atom of the slab by 1.6 Å, so it doesn't simply lie on the face as that was cut."]}, "run_times": ["a search for a fragment's poses with the learned potential PET-MAD (94 atoms): 1,462 s on 16 vCPUs (Intel Xeon).", "a search for a step's saddles with the learned potential PET-MAD (94 atoms): 2,573 s on 16 vCPUs (Intel Xeon).", "rev-vdW-DF2 search for a saddle and its ends in our DFT code, with the learned potential PET-MAD choosing the steps, 2 runs (94 atoms): 940 to 1,269 s each on 16 vCPUs (AMD EPYC, Intel Xeon).", "rev-vdW-DF2 relaxation of a slab in our DFT code (87 atoms): 33 s on 16 vCPUs (AMD EPYC).", "rev-vdW-DF2 single point on a slab in our DFT code, with a search for lower electronic states, 3 runs (87 to 94 atoms): 16 to 216 s each on 16 vCPUs (AMD EPYC).", "r²SCAN+rVV10 single point on a slab in our DFT code, with a search for lower electronic states, 2 runs (87 to 94 atoms): 89 to 138 s each on 16 vCPUs (AMD EPYC).", "optB88-vdW single point on a slab in our DFT code, with a search for lower electronic states, 2 runs (87 to 94 atoms): 48 to 53 s each on 16 vCPUs (AMD EPYC).", "RPBE single point on a slab in our DFT code, with a search for lower electronic states, 2 runs (87 to 94 atoms): 24 to 87 s each on 16 vCPUs (AMD EPYC, Intel Xeon).", "searches for saddles and their ends with a learned potential, and not DFT (94 atoms): 35 s on one shared H100.", "rev-vdW-DF2 force constants of an adsorbate by finite differences in our DFT code, 2 runs (94 atoms): 314 to 535 s each on 16 vCPUs (AMD EPYC)."]}